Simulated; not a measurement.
{"formula": "CaZr2Pd9", "space_group": "P4/mmm", "property": "electric field gradients and quadrupole couplings", "method": {"name": "r²SCAN", "program": "our DFT code", "known_error": "In our tests on 74 crystals, 83 quadrupole couplings of various elements lay typically 10% from the measured ones, and within 25% four times in five, though small ones can be far off."}, "notes": ["The gradients are for atoms at rest. Vzz is the tensor's principal value of largest size. A coupling is the size of eQVzz/h, for the isotope's tabulated quadrupole moment Q (Stone, IAEA, INDC(NDS)-0833, 2021). A site's number counts its element's sites in the structure's order.", "At Pd1, Pd2, Pd3 and Pd4, a coarser mesh of k-points may change the gradient by up to a quarter, or by 0.04 × 10²¹ V/m² where it is small."], "caution": "Some of these results are doubtful; see the notes after them.", "structure": {"cell": {"a": 4.024, "c": 12.115}, "sites": [["Ca", "1a", 0, 0, 0], ["Zr", "2g", 0, 0, 0.3321], ["Pd", "1c", 0.5, 0.5, 0], ["Pd", "2e", 0, 0.5, 0.5], ["Pd", "2h", 0.5, 0.5, 0.3384], ["Pd", "4i", 0, 0.5, 0.1767]], "relaxed_in": "r²SCAN", "starting_structure": "a calculated one from the Alexandria database"}, "values": {"sites": {"Ca": {"Vzz_1e21_V_per_m2": 0.38, "asymmetry": 0.0, "Vzz_axis": "along c", "isotope": "43Ca", "quadrupole_coupling_size_MHz": 0.378, "highest_NQR_line_MHz": 0.081}, "Zr": {"Vzz_1e21_V_per_m2": null}, "Pd1": {"Vzz_1e21_V_per_m2": -9.58, "asymmetry": 0.0, "isotope": "105Pd", "quadrupole_coupling_size_MHz": 153, "highest_NQR_line_MHz": 45.9}, "Pd2": {"Vzz_1e21_V_per_m2": -9.0, "asymmetry": 0.12, "isotope": "105Pd", "quadrupole_coupling_size_MHz": 144, "highest_NQR_line_MHz": 43.0}, "Pd3": {"Vzz_1e21_V_per_m2": -9.21, "asymmetry": 0.0, "isotope": "105Pd", "quadrupole_coupling_size_MHz": 147, "highest_NQR_line_MHz": 44.1}, "Pd4": {"Vzz_1e21_V_per_m2": -10.6, "asymmetry": 0.09, "isotope": "105Pd", "quadrupole_coupling_size_MHz": 169, "highest_NQR_line_MHz": 50.6}}}, "ground_state": {"method": "r²SCAN", "program": "our DFT code", "energy_above_hull_meV_per_atom": 0, "magnetic_order": "none"}, "notes_on_the_results": {"notes": ["In 10²¹ V/m², Vzz comes out as −0.15 (asymmetry 0.00) at Zr. That isn't given as a value, since it changes much with the k-points.", "The gradient at Pd1, Pd2, Pd3 and Pd4 is what is left of large parts that cancel. In our repeats of gradients over 0.3 × 10²¹ V/m² that passed our other checks, our DFT code's and VASP's sizes differed by over a quarter at 3 of 36 sites of Pd and 12 of 55 of Pt."]}, "run_times": {"this_property": ["Our DFT code, r²SCAN single point with electric field gradients (12 atoms, 968 k-points): 12 s on 16 vCPUs (AMD EPYC).", "Our DFT code, r²SCAN single point with electric field gradients (12 atoms, 432 k-points): 34 s on 4 vCPUs (Intel Xeon).", "Together these used 5.5 vCPU-minutes."]}}